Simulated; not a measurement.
{"property": "XPS core-level shifts at a defect", "host": "zinc-blende GaP", "formula": "GaP", "space_group": "F-43m", "defect": "Hg on a site of Ga", "symbol": "Hg_Ga(-1)", "charge": -1, "series": ["Core-level shifts of the host's atoms around a guest on a site of Ga in zinc-blende GaP"], "method": "Every value is calculated by DFT, and not measured, in the plane-wave PAW program VASP 6.6.1. The cell has 216 sites, on a lattice from r²SCAN in our DFT code, with one mean-value k-point, a cutoff of 410 eV, a finer grid for the density than usual and the PAW files Ga_GW, Hg and P_GW. The Ga that gets a hole has Ga_d_GW instead, whose d shell is in the valence, both with the hole and without, but not in the relaxation or the table of atoms. The start is the lowest state of this charge in an earlier search of many sites, shapes and spins, in r²SCAN and HSE06. Its relaxation is in the meta-GGA r²SCAN, as a closed shell. That state's bonds, charges and core levels are used to choose at most three atoms, within 5.5 Å of the defect. On that structure, r²SCAN, the screened hybrid HSE06 and the GGA PBEsol give each one's binding energy as the difference of two total energies (ΔSCF), without and with a whole core hole. Its electron leaves the cell, the valence electrons relax, and the atoms and the other core electrons are held. The hole has no spin, and there is no spin–orbit coupling. Such an energy holds a constant of the PAW file, so only its shift is given, from a reference in the same supercell. Our own code aligns each cell with the perfect one by its far atoms' core levels, and takes out the potential of a charged defect's images, as Kumagai and Oba's point charges (Phys. Rev. B 89, 195205) in the crystal's calculated static permittivity. Bader charges are from critic2, with the smooth valence density summed in the whole density's basins, so they can differ from all-electron ones. The warm-ups start from neutral atoms' density, which in a charged cell draws a harmless warning from VASP's mixer (BRMIX).", "definitions": "A positive shift is to a higher binding energy. It's that between two peaks of one sample, with one Fermi level, in the limit of few defects. A defect that moves the Fermi level also moves all the peaks together, which isn't counted. A charged defect's own potential is counted, with no screening by free carriers or by a nearby defect of the other sign. The initial-state part is from the Kohn–Sham core level in the ground state, and the screening part is the rest, which is negative where the electrons screen the hole better than at the reference. The final state is the one that an SCF with a closed shell reached, and there are no satellites, widths or intensities. Few atoms lie beside a dilute defect, so a shift doesn't show that its peak could be seen. A small v is a vacancy.", "lab_check": "This method missed its lab check, whose mark was a mean miss of 25%. On 36 shifts of a host's atom with one or two known bonds changed, r²SCAN's mean miss was 0.63 eV, or 56% of the measured shifts' mean size (59% in HSE06 and 52% in PBEsol). Of the 34 that were measured at 0.3 eV or more, it gave 33 the right sign and 1 almost no shift, but it gave the smaller shift of Si–H in silicon the wrong sign. All are lines of O, C, Si, Ge or As, so no metal's line was checked, and none was measured at a lone defect in a bulk crystal. They are of the same bond at a surface, at an interface or in a film, where its strain, screening and charge differ. Our shift was too large in 13 of the 14 where our defect was charged (mostly O–H), and too small in 15 of the 22 where it was neutral. On 6 shifts between two forms of a guest, mostly in heavily doped or implanted samples, r²SCAN's mean miss was 2.55 eV (89%), with every sign right. Most of that miss is from two shifts in SiO₂ between forms of opposite charge, which it made about 2.5 times too large.", "known_error": "In our tests in r²SCAN, a cell about twice as large moved 35 shifts at 16 charged defects by a mean 0.02 eV (1.5% of their mean size) and at most 0.08, and 12 shifts at 6 neutral ones by a mean 0.04 eV (6%) and at most 0.15, at a deep defect in silicon. A cutoff of 600 eV with harder PAW files for the light elements moved 20 shifts by a mean 0.01 eV (0.7%). Like atoms' core levels in the perfect cells differ by up to 0.04 eV, and mostly by under 0.01, so a shift of under 0.1 eV means little. Searching 47 defects again, with three times the random moves, found a state that was over 0.1 eV lower at 5 of their 154 stable charges (3%), all in oxides.", "notes": ["Hg's own line isn't given, as this defect is the reference for Hg's other forms in this crystal.", "With one k-point, atoms that should be alike beside a deep defect in silicon can differ in their places and shifts, and the most shifted of them is the one given. This host has shown the same error.", "In our tests on a few gas molecules, the frozen core of this PAW file for P made P 2p shifts about 8% larger than all-electron ΔSCF's in PySCF."], "lines": [{"line": "P 2p", "atom": "P5", "which": "the P whose bonds the defect changes most, or one of several such, which is on or near a site of its own, 2.5 Å from the nearest part of the defect", "neighbours_in_r²SCAN": "3 Ga at 2.32 Å and 1 Hg at 2.49 Å", "Bader_charge_in_r²SCAN_e": -0.7, "against": "the line of P in the perfect crystal", "shift_eV": {"r²SCAN": -0.62, "HSE06": -0.64, "PBEsol": -0.57}, "agreement_between_methods": "The three methods agree on the sign. They span 0.07 eV, or 11% of their mean size.", "parts_in_r²SCAN_eV": {"initial_state": -0.58, "screening": -0.04}, "alignment_and_images_included_in_r²SCAN_eV": -0.21, "reference_sites_in_r²SCAN": [{"neighbours": "4 Ga at 2.36 Å", "Bader_charge_e": -0.8}]}, {"line": "Ga 2p", "atom": "Ga15", "which": "of the Ga at and around the defect, the one with the largest initial-state shift, which is on or near a site of its own, 3.9 Å from the nearest part of the defect", "neighbours_in_r²SCAN": "4 P at 2.32 to 2.37 Å", "Bader_charge_in_r²SCAN_e": 0.8, "against": "the line of Ga in the perfect crystal", "shift_eV": {"r²SCAN": -0.35, "HSE06": -0.35, "PBEsol": -0.33}, "agreement_between_methods": "The three methods agree on the sign. They span 0.02 eV, or 6% of their mean size.", "parts_in_r²SCAN_eV": {"initial_state": -0.34, "screening": -0.01}, "alignment_and_images_included_in_r²SCAN_eV": -0.2, "reference_sites_in_r²SCAN": [{"neighbours": "4 P at 2.36 Å", "Bader_charge_e": 0.8}]}], "structure_in_r²SCAN": {"shape": "One Hg lies on a 4-fold site of Ga, with 4 P at 2.49 Å.", "largest_force_eV_per_Å": 0.02, "triplet_above_the_closed_shell_at_this_structure_and_k_point_eV": 2.06, "nearest_and_most_shifted_atoms": {"columns": "atom, x, y and z (Å from the defect's middle), Bader charge (e), and initial-state shift (eV; Ga 2p and P 2p) from its own site in the perfect crystal, or for one of the defect's own atoms from its reference. The initial-state shifts of Ga are rough here, with the d shell frozen, which has moved them by up to 0.6 eV, or more than their size", "rows": ["Hg1 0.000 0.000 0.000 +0.14 –", "P2 -1.434 1.438 -1.436 -0.70 -0.57", "P3 -1.432 -1.439 1.441 -0.70 -0.58", "P4 1.442 -1.438 -1.433 -0.70 -0.58", "P5 1.441 1.434 1.439 -0.70 -0.58", "Ga6 -2.734 0.021 -2.736 +0.80 -0.37", "Ga7 -2.735 2.738 -0.019 +0.80 -0.37", "Ga8 -0.017 2.738 -2.736 +0.80 -0.37", "Ga9 -2.734 -2.742 0.028 +0.80 -0.37", "Ga10 -2.734 -0.026 2.743 +0.80 -0.37", "Ga11 0.030 -2.741 -2.736 +0.80 -0.37", "Ga12 0.030 2.737 2.743 +0.80 -0.37", "Ga13 2.745 -0.026 -2.736 +0.80 -0.37", "Ga14 2.745 2.737 0.028 +0.80 -0.37", "Ga15 -0.018 -2.741 2.743 +0.80 -0.37", "Ga16 2.744 -2.740 -0.020 +0.80 -0.37", "Ga17 2.744 0.022 2.742 +0.80 -0.37"]}, "primitive_cell_Å": ["2.7260 -2.7260 0.0000", "-2.7260 0.0000 -2.7260", "2.7260 2.7260 0.0000"], "supercell_matrix": [[-3, -6, -3], [-3, 0, 3], [-3, 0, -3]], "nearest_image_Å": 16.4}, "run_times": ["r²SCAN relaxation in VASP, with core levels and a triplet's single point (216 atoms): 1,474 s on 16 vCPUs (Intel Xeon).", "r²SCAN relaxation of the perfect cell in VASP, with core levels (216 atoms): 505 s on 16 vCPUs (AMD EPYC).", "r²SCAN single point in VASP, and its Bader charges in critic2, 2 runs (216 atoms): 809 to 823 s each on 16 vCPUs (AMD EPYC).", "r²SCAN single points without a core hole and with each, in VASP, from a semilocal warm-up, 4 runs (216 atoms): 912 to 1,276 s each on 16 vCPUs (AMD EPYC, Intel Xeon).", "HSE06 single point without a core hole, in VASP, from a semilocal warm-up, 4 runs (216 atoms): 1,499 to 2,380 s each on 16 vCPUs (AMD EPYC, Intel Xeon).", "HSE06 single point with a core hole, in VASP, from a semilocal warm-up, 4 runs (216 atoms): 1,527 to 2,580 s each on 16 vCPUs (AMD EPYC).", "PBEsol single points without a core hole and with each, in VASP, from a semilocal warm-up, 4 runs (216 atoms): 366 to 579 s each on 16 vCPUs (AMD EPYC).", "PBEsol single point without a core hole, in VASP, from a semilocal warm-up (216 atoms): 176 s on 16 vCPUs (Intel Xeon)."]}